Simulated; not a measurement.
{"formula": "ScCu4In", "space_group": "F-43m", "property": "vacancy", "of": {"defect": "Cu vacancy", "charge": 0}, "method": {"name": "r²SCAN supercell, relaxed in a fixed cell", "program": "dft", "known_error": "In 25 pure metals the vacancy's energy was 0.3 eV from the measured one on average and up to 1.1 eV off; no alloy or metallic compound was checked, and of magnetic compounds only two oxides, whose O vacancies were 0.3 and 0.9 eV too high."}, "notes": ["It is in a supercell of 48 atoms that repeats every 9.9 Å.", "In the compound the chemical potential of Cu is at most its element's, and wherever it is lower, the vacancy costs less by as much."], "structure": {"cell": {"a": 7.014}, "sites": [["Sc", "4a", 0, 0, 0], ["Cu", "16e", 0.6252, 0.6252, 0.6252], ["In", "4c", 0.25, 0.25, 0.25]], "relaxed_in": "r²SCAN", "starting_structure": "a calculated one from the Materials Project"}, "values": {"formation_energy_with_its_atom_put_in_its_element_eV": 1.31, "the_same_with_no_atom_moved_eV": 1.36, "element_as": "fcc Cu (space group Fm-3m)", "change_of_net_moment_muB": 0.0}, "ground_state": {"method": "r²SCAN", "program": "dft", "energy_above_hull_meV_per_atom": 0, "magnetic_order": "none"}, "notes_on_the_results": {"notes": ["Relaxing moves the nearest atoms: 6 Cu by 0.04 Å inwards; 3 Sc by 0.03 Å inwards; 3 In by 0.01 Å inwards.", "A learned potential (PET-OMat) gave DFT its first guess, and found no other low minimum by pushing the atoms around this vacancy."]}, "run_times": {"this_property": ["The learned potential PET-OMat, relaxations of a supercell with a vacancy (47 atoms, 1 defect position): 25 s on 16 vCPUs (AMD EPYC).", "r²SCAN relaxation in a fixed cell, 2 runs (3×3×3 k-mesh, 4 steps): 32 s (47 atoms) and 52 s (48 atoms) on 16 vCPUs (Intel Xeon).", "r²SCAN single point, 3 runs (47 atoms): from 52 s (3×3×3 k-mesh, spin-polarised) to 2.1 min (6×6×6 k-mesh) on 16 vCPUs (Intel Xeon), summing to 4.0 min.", "r²SCAN single point, 3 runs: from 8 s (6 atoms, 6×6×6 k-mesh) to 1.7 min (47 atoms, 3×3×3 k-mesh) on 4 vCPUs (Intel Xeon), summing to 2.1 min.", "Together these used 1.7 vCPU-hours.", "Its runs, timed or not, include those on the perfect crystal, but not any shared ones behind its element's energy."]}}